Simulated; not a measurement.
{"formula": "Ba4Nd2Cd3Se10", "space_group": "Cmc2_1", "property": "band gap", "method": {"name": "HSE06, without phonons or spin–orbit coupling", "program": "our DFT code", "known_error": "In our tests on six semiconductors with 4f electrons in the core, HSE06's gap was narrower than the measured one, mostly an edge of absorption, by 0.35 eV on average and by up to 0.6."}, "notes": ["Real 4f levels can lie within the gap, and absorb light below it.", "Coordinates of k are in the reciprocal axes of the conventional cell.", "The remaining notes are on the crystal's structure and ground state.", "Nd is calculated as trivalent, with its 4f electrons held in the core, so their moment and levels are left out. Its PAW file is pslibrary's, regenerated with an added f projector that was set by agreement with VASP."], "values": {"band_gap_eV": 2.19, "gap_type": "indirect", "valence_top_at": "Γ", "conduction_bottom_at": "zone-boundary point k = (0, 1, 0)", "least_direct_gap_eV": 2.3, "least_direct_gap_at": "zone-boundary point k = (0, 1, 0)"}, "structure": {"cell": {"a": 4.359, "b": 18.83, "c": 27.627}, "sites": [["Ba", "4a", 0, 0.0754, 0], ["Ba", "4a", 0, 0.0949, 0.181], ["Ba", "4a", 0, 0.3353, 0.2355], ["Ba", "4a", 0, 0.3337, 0.9509], ["Nd", "4a", 0, 0.0037, 0.3416], ["Nd", "4a", 0, 0.4163, 0.0962], ["Cd", "4a", 0, 0.2845, 0.5734], ["Cd", "4a", 0, 0.3417, 0.8029], ["Cd", "4a", 0, 0.3503, 0.3875], ["Se", "4a", 0, 0.0793, 0.6676], ["Se", "4a", 0, 0.0938, 0.5232], ["Se", "4a", 0, 0.1556, 0.8328], ["Se", "4a", 0, 0.1596, 0.3597], ["Se", "4a", 0, 0.2606, 0.1123], ["Se", "4a", 0, 0.2886, 0.7185], ["Se", "4a", 0, 0.2932, 0.4741], ["Se", "4a", 0, 0.4281, 0.5898], ["Se", "4a", 0, 0.4835, 0.7709], ["Se", "4a", 0, 0.4907, 0.4164]], "relaxed_in": "r²SCAN+rVV10", "starting_structure": "a calculated one from the Materials Project"}, "ground_state": {"method": "r²SCAN+rVV10", "program": "our DFT code", "energy_above_hull_meV_per_atom": 6, "band_gap_eV": 1.74, "magnetic_order_without_4f_moments": "none"}, "run_times": {"this_property": ["Our DFT code, HSE06 single point (38 atoms, 12 k-points): 12 min on 32 vCPUs (Intel Xeon)."]}}